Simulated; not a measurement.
{"formula": "Fe5Ga", "space_group": "Cmmm", "property": "surface energy and work function", "of": {"face": "(0 0 1)", "termination": "half a plane of Fe, with Fe2Ga at 1.53 Å beneath it as cut"}, "method": {"name": "r²SCAN on a slab", "program": "dft", "known_error": "In our r²SCAN tests on four faces of Fe and Ni, work functions were 0.25 to 1.0 eV too low, and Fe's mean surface energy matched measurement; other magnets' are untested."}, "notes": ["The slab was started in the crystal's magnetic order, and no other was tried at the face.", "The surface stress is rough: in our test on one face of a metal, it went from 0.8 to 1.9 N/m with the mesh and the thickness.", "The moments are sizes, for each element's outermost atoms, however deep those lie. Each is within a sphere whose radius is about 0.4 of its atom's shortest bond, so a change in that bond at the face changes the value by that alone.", "The cut leaves half of one plane on each side, and a face that ends in a whole plane can have very different values.", "The cut breaks 42.2 Fe–Fe (2.48 to 2.85 Å) and 16.9 Fe–Ga (2.51 to 2.55 Å) bonds per nm², for the two new faces together.", "The slab is bare and stoichiometric. A learned potential (PET-OMat) chose its cut and starting positions, from which r²SCAN relaxed it. A reconstruction may have been missed, and no other thickness was tried.", "The remaining notes are on the crystal's structure and ground state.", "r²SCAN puts the magnetic metals Cr, Fe and Co too low in energy beside many of their compounds, so one that has been made can seem unstable, most of all where that element is among its competing phases.", "r²SCAN can give a metal moments that are too large, or that the real one lacks, and can choose the wrong order."], "values": {"surface_energy_J_per_m2": 2.34, "work_function_eV": 3.88, "tensile_surface_stress_averaged_over_directions_N_per_m": 1.9, "outer_atoms_move_out_from_slab_middle_A": {"Fe": {"least": -0.13, "greatest": 0.06}}, "moment_within_spheres_of_topmost_atoms_μB": {"Fe": 2.95}, "their_moment_within_spheres_in_the_crystal_μB": {"Fe": 2.77}}, "structure": {"cell": {"a": 3.978, "b": 11.902, "c": 3.063}, "sites": [["Fe", "2a", 0, 0, 0], ["Fe", "4i", 0, 0.329, 0], ["Fe", "4j", 0, 0.1637, 0.5], ["Ga", "2c", 0.5, 0, 0.5]], "relaxed_in": "r²SCAN", "starting_structure": "a calculated one from the Alexandria database", "slab": {"atoms": 48, "thickness_A": 12.3, "surface_cell": {"a": 3.98, "b": 11.9, "gamma": 90.0}}}, "ground_state": {"method": "r²SCAN", "program": "dft", "energy_above_hull_meV_per_atom": 23, "magnetic_order": "ferromagnetic"}, "notes_on_the_results": {"notes": ["Another cut of this face gives 2.21 J/m², as the mean of its two sides.", "The remaining notes are on the crystal's structure and ground state.", "The crystal lies 23 meV per atom above another structure of this formula, one built by analogy with a form of Fe₄GaAl, in space group C2/m."]}, "run_times": {"this_property": ["The learned potential PET-OMat, first guess at the structure, which DFT may not use (6 atoms): 10 s on 4 vCPUs (AMD EPYC).", "The learned potential PET-OMat, screening and relaxations of candidate slabs, 3 runs (at most 96 atoms): from 37 s (1 face) to 2.7 min (13 faces) on 16 vCPUs (AMD EPYC), summing to 4.0 min.", "r²SCAN relaxation in a fixed cell, 5 runs (spin-polarised, cell with vacuum): from 49 s (12 atoms, 120 k-points, 4 steps) to 3.6 min (48 atoms, 40 k-points, 6 steps) on 16 vCPUs (AMD EPYC), summing to 8.1 min.", "r²SCAN single point, 10 runs (spin-polarised): from 24 s (6 atoms, 2,916 k-points) to 3.2 min (48 atoms, 70 k-points, cell with vacuum) on 16 vCPUs (AMD EPYC), summing to 11 min.", "Together these used 6.2 vCPU-hours.", "These runs were for 5 cuts of its faces together."]}}